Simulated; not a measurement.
{"formula": "NiP2O6", "space_group": "C2/c", "property": "electric field gradients and quadrupole couplings", "method": {"name": "r²SCAN+U (U = 2.4 eV on Ni)", "program": "our DFT code", "known_error": "In our tests on 74 crystals, none a known magnet or with a U, 83 quadrupole couplings lay typically 10% from the measured ones, but small ones can be far off, and in four salts with nearly degenerate d orbitals Fe's Mössbauer splittings were mostly 1.6 to 3 times too large."}, "notes": ["The gradients are for atoms at rest. Vzz is the tensor's principal value of largest size. A coupling is the size of eQVzz/h, for the isotope's tabulated quadrupole moment Q (Stone, IAEA, INDC(NDS)-0833, 2021). A site's number counts its element's sites in the structure's order.", "The gradient at Ni is less sure than the known error says. In our repeats of gradients over 0.3 × 10²¹ V/m² that passed our other checks, our DFT code's and VASP's sizes differed by over a quarter at 17 of 48 sites of Ni and 12 of 44 of Ir, against 4% of all others.", "The gradients are those of the magnetic state, whose order, uneven filling of the orbitals or slight distortion can give a site a gradient or an asymmetry that the structure's symmetry forbids. Where it makes a site's atoms differ, the largest is given. An NQR line leaves out the hyperfine field of that order, which would split it.", "The remaining notes are on the crystal's structure and ground state.", "A crystal with this formula and space group has been made, but this one began from another, predicted structure, and needn't have the same arrangement of atoms.", "In our tests on oxides of divalent Mn or Ni, the gap in r²SCAN with a U was mostly too narrow, by up to 1.8 eV.", "r²SCAN+U can choose the wrong magnetic order, or give one to a crystal that really has none."], "structure": {"cell": {"a": 9.63, "b": 8.739, "c": 4.994, "beta": 108.16}, "sites": [["Ni", "4e", 0, 0.1038, 0.25], ["P", "8f", 0.2114, 0.4086, 0.239], ["O", "8f", 0.1246, 0.0752, 0.6619], ["O", "8f", 0.1476, 0.2533, 0.1919], ["O", "8f", 0.1466, 0.495, 0.4566]], "relaxed_in": "r²SCAN+U (U = 2.4 eV on Ni)", "starting_structure": "a calculated one from the Alexandria database"}, "values": {"sites": {"Ni": {"Vzz_1e21_V_per_m2": -0.53, "asymmetry": 0.46, "isotope": "61Ni", "quadrupole_coupling_size_MHz": 2.07, "highest_NQR_line_MHz": 1.07}, "P": {"Vzz_1e21_V_per_m2": -7.52, "asymmetry": 0.28}, "O1": {"Vzz_1e21_V_per_m2": 9.43, "asymmetry": 0.55, "Vzz_axis": "towards a neighbouring P", "isotope": "17O", "quadrupole_coupling_size_MHz": 5.84, "highest_NQR_line_MHz": 1.66}, "O2": {"Vzz_1e21_V_per_m2": 9.9, "asymmetry": 0.16, "Vzz_axis": "towards a neighbouring P", "isotope": "17O", "quadrupole_coupling_size_MHz": 6.13, "highest_NQR_line_MHz": 1.83}, "O3": {"Vzz_1e21_V_per_m2": 14.5, "asymmetry": 0.29, "Vzz_axis": "at 22° to its shortest bond (to P)", "isotope": "17O", "quadrupole_coupling_size_MHz": 8.98, "highest_NQR_line_MHz": 2.65}}}, "ground_state": {"method": "r²SCAN+U", "program": "our DFT code", "energy_above_hull_meV_per_atom": 0, "magnetic_order": "antiferromagnetic"}, "notes_on_the_results": {"notes": ["By Löwdin's projections, O1's p orbital along the axis of Vzz holds 1.57 electrons, and the two across it 1.79 each on average; O2's p orbital along the axis of Vzz holds 1.57 electrons, and the two across it 1.79 each on average; O3's p orbital along the axis of Vzz holds 1.47 electrons, and the two across it 1.81 each on average. These counts move charge from anions to cations, so they compare only between sites with like neighbours, and to about 0.03 electron. In our tests such counts followed large changes of a gradient, but not always those of about 10%."]}, "run_times": {"this_property": ["Our DFT code, r²SCAN+U single point with electric field gradients (36 atoms, 112 k-points, spin-polarised): 35 s on 16 vCPUs (AMD EPYC).", "Our DFT code, r²SCAN+U single point (36 atoms, 112 k-points, spin-polarised): 81 s on 16 vCPUs (AMD EPYC).", "Together these used 31 vCPU-minutes."]}}